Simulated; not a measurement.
{"property": "hyperfine couplings of a paramagnetic defect, as ESR and ENDOR would see them", "host": "β-Si₃N₄", "formula": "Si3N4", "defect": "vanadium (V, which isn't a vacancy) on a site of Si", "symbol": "V_Si", "charge": 0, "spin_S": "1/2", "method": "Every coupling is calculated by DFT, and not measured, in the plane-wave PAW program VASP 6.6.1 (a patched build), with the tensors as in Szász, Hornos, Marsman and Gali (Phys. Rev. B 88, 075202). Each is under its method's name: the screened hybrid HSE06; DD-PBE0, an unscreened hybrid with a share of 1/ε∞ = 0.248 of exact exchange (with ε∞ from r²SCAN in our DFT code); the meta-GGA r²SCAN; or the GGA PBEsol. With less exact exchange a trapped carrier tends to spread further. The cell has 168 sites, on r²SCAN's lattice from our DFT code, with the Γ point alone, a cutoff of 400 eV and the PAW files N, Si_GW and V_pv. The starting structure and the spin came from an earlier search over sites, shapes and spins, in r²SCAN and HSE06 in our DFT code. HSE06 relaxed it at that spin, aiming at forces under 0.05 eV/Å. Each method was then made self-consistent at that one structure and spin, from HSE06's orbitals. The contact term includes VASP's perturbative term for the core's polarisation at N and V, which VASP finds with a GGA's potential in every method. It leaves out the frozen core's polarisation at Si. The calculation is scalar-relativistic, with no spin–orbit coupling, and so has no g shift and no orbital term. It has no vibrations either. Nuclear spins, moments and abundances are from EasySpin's table, after Stone (IAEA INDC(NDS)-0658 and 0650). For V the quadrupole moment is from Stone's later table (INDC(NDS)-0833).", "lab_check": "For transition-metal guests' own nuclei, the method missed its check against 28 measured couplings: HSE06's median error in a coupling's size was 39%, with 8 within 30%. DD-PBE0's was 39%, r²SCAN's 51% and PBEsol's 48%. Even the 16 d³ and d⁵ ions of V to Fe, which have little orbital moment, were all too small in size in HSE06, by 30 to 57%. The 5 d⁷ and d⁸ ions of Co, Ni and Cu, whose orbital term is left out, were all too large, by 15 to 216%. For nuclei other than transition-metal guests' own, the method passed its check against 73 measured couplings of 45 centres: HSE06's median error in a coupling's size was 7%, with 65 within 30%. DD-PBE0's was 7%, r²SCAN's 10% and PBEsol's 19%. HSE06's median error in 16 measured quadrupole couplings' sizes was 8%, and 58 of 71 centres had the point group of their source's model. Signs weren't checked, and many of the measured values were read from abstracts or from others' tables. Another 8 measured centres have no finished calculation.", "known_error": "In tests in HSE06 on a few centres, the largest coupling of the atom with the most spin changed by up to 7% in a cell twice as large (5 centres, in SiC, AlN, Si₃N₄ and HfO₂), by up to 3% with a higher cutoff and finer grids (9 centres), and by under 1% when relaxed further (10). In the first two of those tests, weaker couplings changed by up to 11% and 6%. All of those were at the Γ point. For five more centres in smaller cells of InGaZnO₄, In₂O₃ and ZnO, three of them at a mean-value point, the higher cutoff and finer grids changed none by over 4%. In narrower gaps the spin reaches further, and the errors are larger: for Se⁺ in Si, in PBEsol, 512 sites on a mesh changed the nearest Si's coupling by about 20%, and a weaker one by over a factor of two. Each PAW file was tested on a few small radicals or free ions, against all-electron X2C in PySCF in the same functional, with the coupling's operator by our own code. Each isotope below has VASP's error in a for the worst test with s-like spin, and for the worst with pure p or d spin, whose a comes from polarisation alone, where there was such a test. Those errors are percentages of the all-electron HSE06 value, and a positive one lies on the side away from zero. With p or d spin, much of r²SCAN's and PBEsol's difference from HSE06 in a is this error in the core's treatment, so b and the atoms' spins compare the functionals more fairly. The field gradients weren't tested in that way. Quadrupole couplings of B, Zn, Ga, Ge and In may be somewhat off. Searching 47 defects again, with three times the random moves, found a state that was over 0.1 eV lower at 5 of their 154 stable charges (3%), all in oxides.", "definitions": "Couplings are for H = S·A·I, with the state's whole spin S, and include the sign of the isotope's magnetic moment. The isotropic part a is the contact term. The axial part b is half of the dipolar principal value of largest size, so an axial tensor has a + 2b along its axis and a − b across it. At g = 2, 28.0 MHz splits a line by 1 mT. Vzz is the electric field gradient's principal value of largest size, and η is |Vxx − Vyy|/|Vzz|. In the methods other than HSE06, b and Vzz are from the principal values whose axes lie nearest to HSE06's. An atom's spin is the net spin, in electrons, of all the space that is nearer to it than to any other atom, so a vacancy's is shared among its neighbours. The parts by angular momentum are those within its PAW sphere, which misses much of a diffuse orbital and can take in some of a neighbour's. Places are in Å from the defect's middle. They and the axes are in the Cartesian frame of the primitive cell below. A small v is a vacancy.", "notes": ["For V in HSE06 and V in DD-PBE0 we replaced the core term by that atom's d spin times the ratio of the two in the other methods. ", "Spin lies in the d shell of V. Except in high-spin d⁵ and octahedral d³, the missing orbital term can change its couplings by up to a factor of three, or even their sign."], "structure_in_HSE06": {"in_words": "One V lies on a 4-fold site of Si, with 4 N at 1.84 to 1.87 Å.", "atoms_as_element_x_y_z_spin": ["V 0.00 0.00 0.00 0.97", "N 1.43 -1.16 0.00 -0.01", "N -0.06 0.94 -1.58 -0.01", "N -0.06 0.94 1.58 -0.01", "N -1.51 -1.10 0.00 0.02"]}, "spin_on_all_atoms_by_element": {"HSE06": {"N": -0.01, "Si": 0.04, "V": 0.97}, "DD-PBE0": {"N": -0.01, "Si": 0.04, "V": 0.97}, "r²SCAN": {"N": -0.01, "Si": 0.04, "V": 0.96}, "PBEsol": {"N": 0.04, "Si": 0.05, "V": 0.91}}, "isotopes": {"⁵¹V": {"I": "7/2", "γ/2π_MHz/T": 11.213, "Q_barn": -0.052, "natural_abundance_percent": 99.75, "tests_on_radicals": {"with pure d spin": {"all_electron_a_in_HSE06_MHz": -278, "VASP's_error_percent": {"HSE06": 1, "PBEsol": 5}}}}, "²⁹Si": {"I": "1/2", "γ/2π_MHz/T": -8.465, "natural_abundance_percent": 4.6832, "tests_on_radicals": {"with s-like spin": {"all_electron_a_in_HSE06_MHz": -416, "VASP's_error_percent": {"HSE06": 1, "r²SCAN": -5, "PBEsol": 2}}, "with pure p spin": {"all_electron_a_in_HSE06_MHz": -145, "VASP's_error_percent": {"HSE06": 3, "r²SCAN": -15, "PBEsol": 8}}, "VASP's_error_in_b_in_HSE06_percent": -1}}, "¹⁴N": {"I": "1", "γ/2π_MHz/T": 3.078, "Q_barn": 0.02044, "natural_abundance_percent": 99.632, "tests_on_radicals": {"with s-like spin": {"all_electron_a_in_HSE06_MHz": 127, "VASP's_error_percent": {"HSE06": 2, "r²SCAN": 13, "PBEsol": 5}}, "with pure p spin": {"all_electron_a_in_HSE06_MHz": 26.2, "VASP's_error_percent": {"HSE06": 6, "r²SCAN": 67, "PBEsol": 22}}, "VASP's_error_in_b_in_HSE06_percent": 3}}}, "about_the_shells": "No symmetry was imposed on the runs. The approximate point group has those of the crystal's operations that keep the nearby atoms within 0.07 Å (0.2 Å in a flexible network, if its bonds match), and the main spins and their couplings within 15%, in HSE06 or on a mesh if one was run. Spins and tensors are averaged over it, since the supercell and its k-point often have less symmetry than the defect. Where they split like nuclei by more than that, the group found is too low. A shell is the nuclei of one element that lie about as far from the defect's middle and whose principal values match within about 5% of the largest, by symmetry or by chance. Its values are their mean, and its place, neighbours and axis are those of one of them. Only the defect's own atoms, those with the most spin and the most strongly coupled are given, and none that lies nearly as close to the defect's image in the next cell. The values are for one frozen structure, whose spin can be gathered on fewer atoms than ESR finds. A real centre that hops or tunnels between like distortions shows their average, and one on another of the host's sites may differ.", "approximate_point_group": "Cs", "shells": [{"nucleus": "⁵¹V", "count": 1, "role": "the defect's own and the one with the most spin in HSE06", "place_Å": "0.00 0.00 0.00", "neighbours": "4 N at 1.84 to 1.87 Å", "spin_on_each_atom": {"HSE06": 0.975, "DD-PBE0": 0.972, "r²SCAN": 0.963, "PBEsol": 0.905}, "spin_in_its_sphere_in_HSE06": {"s": 0.008, "p": 0.006, "d": 0.961}, "isotropic_a_MHz": {"HSE06": -78.5, "DD-PBE0": -80.3, "PBEsol": -75.8}, "core's_part_of_a_in_HSE06_MHz": -237, "axial_b_MHz": {"HSE06": 98.8, "DD-PBE0": 98.9, "r²SCAN": 88.9, "PBEsol": 90.4}, "principal_values_in_HSE06_MHz": [-188, -167, 119], "axis_of_b_in_HSE06": "0.00 1.00 0.00", "quadrupole_coupling_eQVzz/h_MHz": {"HSE06": 7.44, "DD-PBE0": 7.44, "r²SCAN": 6.59, "PBEsol": 6.21}, "η_in_HSE06": 0.47}, {"nucleus": "²⁹Si", "count": 1, "place_Å": "2.98 -0.43 0.00", "from_the_nearest_atom_with_the_most_spin_Å": 3.01, "neighbours": "4 N at 1.71 to 1.74 Å", "spin_on_each_atom": {"HSE06": 0.005, "DD-PBE0": 0.005, "r²SCAN": 0.006, "PBEsol": 0.007}, "spin_in_its_sphere_in_HSE06": {"s": 0.003, "p": 0.004, "d": 0.001}, "isotropic_a_MHz": {"HSE06": -24.4, "DD-PBE0": -24.5, "r²SCAN": -29.4, "PBEsol": -31.1}, "axial_b_MHz": {"HSE06": -1.6, "DD-PBE0": -1.61, "r²SCAN": -1.66, "PBEsol": -1.56}, "principal_values_in_HSE06_MHz": [-27.6, -23.0, -22.6], "axis_of_b_in_HSE06": "0.95 0.32 0.00"}, {"nucleus": "²⁹Si", "count": 2, "place_Å": "-0.04 -0.07 -2.96", "from_the_nearest_atom_with_the_most_spin_Å": 2.96, "neighbours": "4 N at 1.71 to 1.74 Å", "spin_on_each_atom": {"HSE06": 0.005, "DD-PBE0": 0.005, "r²SCAN": 0.007, "PBEsol": 0.007}, "spin_in_its_sphere_in_HSE06": {"s": 0.002, "p": 0.004}, "isotropic_a_MHz": {"HSE06": -20.4, "DD-PBE0": -20.5, "r²SCAN": -27.2, "PBEsol": -30.9}, "axial_b_MHz": {"HSE06": -1.65, "DD-PBE0": -1.65, "r²SCAN": -1.84, "PBEsol": -1.95}, "principal_values_in_HSE06_MHz": [-23.7, -18.9, -18.6], "axis_of_b_in_HSE06": "0.00 0.45 0.89"}, {"nucleus": "²⁹Si", "count": 2, "place_Å": "-0.25 2.65 1.48", "from_the_nearest_atom_with_the_most_spin_Å": 3.05, "neighbours": "4 N at 1.72 to 1.74 Å", "spin_on_each_atom": {"HSE06": 0.005, "DD-PBE0": 0.005, "r²SCAN": 0.006, "PBEsol": 0.008}, "spin_in_its_sphere_in_HSE06": {"s": 0.002, "p": 0.002, "d": 0.001}, "isotropic_a_MHz": {"HSE06": -20.0, "DD-PBE0": -20.0, "r²SCAN": -24.3, "PBEsol": -27.6}, "axial_b_MHz": {"HSE06": -1.17, "DD-PBE0": -1.18, "r²SCAN": -1.16, "PBEsol": -1.18}, "principal_values_in_HSE06_MHz": [-22.3, -19.0, -18.7], "axis_of_b_in_HSE06": "-0.02 1.00 0.07"}, {"nucleus": "²⁹Si", "count": 1, "place_Å": "1.14 -2.86 0.00", "from_the_nearest_atom_with_the_most_spin_Å": 3.08, "neighbours": "4 N at 1.72 to 1.73 Å", "spin_on_each_atom": {"HSE06": 0.003, "DD-PBE0": 0.003, "r²SCAN": 0.004, "PBEsol": 0.004}, "spin_in_its_sphere_in_HSE06": {"s": 0.002, "p": 0.003}, "isotropic_a_MHz": {"HSE06": -15.1, "DD-PBE0": -15.1, "r²SCAN": -17.6, "PBEsol": -17.7}, "axial_b_MHz": {"HSE06": -1.39, "DD-PBE0": -1.4, "r²SCAN": -1.4, "PBEsol": -1.42}, "principal_values_in_HSE06_MHz": [-17.9, -13.8, -13.6], "axis_of_b_in_HSE06": "-0.06 1.00 0.00"}, {"nucleus": "¹⁴N", "count": 3, "place_Å": "1.43 -1.16 0.00", "from_the_nearest_atom_with_the_most_spin_Å": 1.84, "neighbours": "2 Si at 1.71 to 1.72 Å and 1 V at 1.84 Å", "spin_on_each_atom": {"HSE06": -0.013, "DD-PBE0": -0.012, "r²SCAN": -0.012, "PBEsol": -0.002}, "spin_in_its_sphere_in_HSE06": {"s": -0.003, "p": -0.021}, "isotropic_a_MHz": {"HSE06": -6.51, "DD-PBE0": -6.44, "r²SCAN": -5.76, "PBEsol": -5.49}, "core's_part_of_a_in_HSE06_MHz": 1.46, "axial_b_MHz": {"HSE06": -1.33, "DD-PBE0": -1.32, "r²SCAN": -1.5, "PBEsol": -1.24}, "principal_values_in_HSE06_MHz": [-9.16, -6.16, -4.2], "axis_of_b_in_HSE06": "0.00 0.00 1.00", "quadrupole_coupling_eQVzz/h_MHz": {"HSE06": 0.85, "DD-PBE0": 0.85, "r²SCAN": 0.8, "PBEsol": 0.75}, "η_in_HSE06": 0.83}, {"nucleus": "¹⁴N", "count": 1, "place_Å": "-1.51 -1.10 0.00", "from_the_nearest_atom_with_the_most_spin_Å": 1.87, "neighbours": "2 Si at 1.72 Å and 1 V at 1.87 Å", "spin_on_each_atom": {"HSE06": 0.025, "DD-PBE0": 0.025, "r²SCAN": 0.026, "PBEsol": 0.031}, "spin_in_its_sphere_in_HSE06": {"s": -0.001, "p": 0.009}, "isotropic_a_MHz": {"HSE06": -4.06, "DD-PBE0": -4.03, "r²SCAN": -2.54, "PBEsol": -3.88}, "core's_part_of_a_in_HSE06_MHz": -0.92, "axial_b_MHz": {"HSE06": 1.82, "DD-PBE0": 1.82, "r²SCAN": 1.82, "PBEsol": 1.78}, "principal_values_in_HSE06_MHz": [-6.03, -5.74, -0.42], "axis_of_b_in_HSE06": "-0.69 0.72 0.00", "quadrupole_coupling_eQVzz/h_MHz": {"HSE06": -1.67, "DD-PBE0": -1.67, "r²SCAN": -1.58, "PBEsol": -1.41}, "η_in_HSE06": 0.64}, {"nucleus": "¹⁴N", "count": 2, "place_Å": "-3.85 -0.89 -1.46", "from_the_nearest_atom_with_the_most_spin_Å": 4.22, "neighbours": "3 Si at 1.73 to 1.74 Å", "spin_on_each_atom": {"HSE06": 0.001, "DD-PBE0": 0.001, "r²SCAN": 0.001, "PBEsol": 0.002}, "isotropic_a_MHz": {"HSE06": 0.72, "DD-PBE0": 0.73, "r²SCAN": 0.94, "PBEsol": 1.05}, "core's_part_of_a_in_HSE06_MHz": -0.02, "axial_b_MHz": {"HSE06": 0.12, "DD-PBE0": 0.12, "r²SCAN": 0.13, "PBEsol": 0.13}, "principal_values_in_HSE06_MHz": [0.97, 0.61, 0.59], "axis_of_b_in_HSE06": "0.90 0.16 0.40", "quadrupole_coupling_eQVzz/h_MHz": {"HSE06": -2.33, "DD-PBE0": -2.34, "r²SCAN": -2.26, "PBEsol": -2.17}, "η_in_HSE06": 0.14}], "agreement_between_methods": {"about": "Each is against HSE06. The overlap is 1 − Σ|s − s′|/Σ(|s| + |s′|) over all atoms, and is 1 where their spins are the same. The counts and the mean are over the shells above that have a principal value of 5 MHz or more in HSE06, and the mean is of the changes' sizes, in the principal value whose axis lies nearest to that of HSE06's largest. DD-PBE0 has nearly HSE06's share of exact exchange in this host, so their agreement is little test.", "DD-PBE0": {"overlap_of_the_atoms'_spins": 1.0, "shells_with_the_same_sign_of_a": "7 of 7", "same_strongest_shell": true, "mean_change_in_the_largest_principal_value_percent": 0}, "r²SCAN": {"overlap_of_the_atoms'_spins": 0.99, "shells_with_the_same_sign_of_a": "7 of 7", "same_strongest_shell": true, "mean_change_in_the_largest_principal_value_percent": 20}, "PBEsol": {"overlap_of_the_atoms'_spins": 0.93, "shells_with_the_same_sign_of_a": "7 of 7", "same_strongest_shell": true, "mean_change_in_the_largest_principal_value_percent": 21}}, "host_crystal": {"space_group": "P6_3/m", "primitive_cell_Å": ["0.0000 0.0000 -2.9061", "3.8027 -6.5865 0.0000", "-7.6055 0.0000 0.0000"], "supercell_matrix": [[0, 2, 1], [0, 1, -1], [-4, -1, 0]], "nearest_image_Å": 13.2}, "run_times": ["a rough start in PBEsol or PBEsol+U, an HSE06 relaxation, and the couplings in HSE06 and then in the three other methods, in VASP (168 atoms): 5,634 s on 16 vCPUs (AMD EPYC)."]}